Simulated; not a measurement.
{"formula": "FeInCr2O8", "space_group": "C2/m", "property": "magnetic ordering temperature, exchange couplings and magnons", "method": {"name": "r²SCAN linear response, with a classical Monte Carlo", "program": "The DFT code and UppASD 6.0.2", "known_error": "On insulators it came within a fifth of the measured ordering temperature for 10 of 16 in our first test, but within a quarter for only 3 of 11 in a second, where it gave 0.5 to 5 times the measured one."}, "notes": ["These values belong to the calculated collinear order, which may well not be the real one, and another order would have others.", "The spins are turned slightly, with all the electrons free to relax, and the energy is mapped on E = −Σ J e·e over pairs of unit vectors, so a positive J favours parallel spins.", "The response is on a k-mesh of 600 points, with 132 empty bands and a smearing of 0.1 eV.", "The response leaves out the U with which the crystal was relaxed.", "The Curie–Weiss temperature is much rougher than an ordering temperature, and can have the wrong sign where couplings compete.", "An element's sites are numbered as they come in the structure.", "The remaining notes are on the crystal's structure and ground state.", "In our tests on oxides, the gap in r²SCAN with a U missed measured ones by 0.5 eV on average, and was about as often too wide as too narrow.", "r²SCAN+U can choose the wrong magnetic order, or give one to a crystal that really has none."], "caution": "Some of these results are doubtful; see the notes after them.", "values": {"curie_temperature_K": null}, "structure": {"cell": {"a": 8.377, "b": 5.595, "c": 6.502, "beta": 90.92}, "sites": [["Fe", "2a", 0, 0, 0], ["In", "2c", 0, 0, 0.5], ["Cr", "4i", 0.358, 0, 0.2459], ["O", "4i", 0.2293, 0, 0.0508], ["O", "4i", 0.2519, 0, 0.4576], ["O", "8j", 0.0271, 0.2423, 0.7618]], "relaxed_in": "r²SCAN+U (U = 2.5 eV on Fe and 1 eV on Cr)", "starting_structure": "a calculated one from the Open Quantum Materials Database"}, "ground_state": {"method": "r²SCAN+U", "program": "dft", "energy_above_hull_meV_per_atom": 88, "magnetic_order": "ferrimagnetic", "kind_of_order_is_decided_in_this_method": false}, "notes_on_the_results": {"notes": ["Since this calculation closes the gap, none of the figures below is given as a value.", "In this calculation it is a metal, although the ground state has a gap, so what follows are a metal's couplings and may be far from the insulator's. Its spins are Fe 4.30 and Cr 0.66 μB, with what they induce around them. The moment on O1 (0.11 μB) counts as induced, and not as a spin.", "The chief couplings in meV, each with the first atom's number of such neighbours and how their spins lie: Fe–Cr −45.7 (2 at 3.38 Å, opposed), −18.1 (4 at 3.44 Å, opposed); Cr–Cr −1.3 (1 at 4.02 Å, parallel), +1.4 (1 at 4.04 Å, parallel), +1.2 (2 at 4.60 Å, parallel), +2.2 (2 at 4.71 Å, parallel), +1.2 (4 at 5.04 Å, parallel); Fe–Fe +9.0 (4 at 5.04 Å, parallel). They are chosen by strength, number and nearness, and the strongest left out is Fe–Fe +3.0 (2 at 5.59 Å, parallel).", "All of one atom's couplings add up to: Fe +205, Cr +93.4 meV. In such a sum each counts as positive where it favours this order. The model fades them out between 7 and 14 Å, and each sum is of the faded ones, though the chief couplings are given whole. In the model, parallel spins lie 109 meV per spin above this order, with the structure held.", "In the model this order is stable against every small turn, so no spiral, canting or other order lies lower.", "In a classical Monte Carlo (UppASD) it orders at 316 K, against 553 K in mean field. Pairs with the small moments of Cr carry 90% of the couplings. Such moments change their size as they turn, which the model leaves out, so the temperatures are rough. The Curie–Weiss temperature is −27 K. In a ferrimagnet the Curie–Weiss temperature describes only the susceptibility far above the transition, and says little about the transition itself.", "Magnons, by UppASD's linear spin-wave theory without anisotropy: their band is 318 meV wide, and the stiffness D of ħω = Dq² is 367 meV Å², the geometric mean of three principal values that run from 110 to 680. That is an exchange stiffness A of 2.9 pJ/m. The higher magnons would be broadened by the electrons' spin flips.", "The remaining notes are on the crystal's structure and ground state.", "The magnetic order is undecided, since the lowest states are too close to rank with confidence.", "In its magnetic order, a distortion shifts atoms by up to 0.01 Å, which is averaged out in the structure that is given."]}, "run_times": {"this_property": ["r²SCAN single point (12 atoms, 100 k-points, spin-polarised, light settings): 46 s on 4 vCPUs (AMD EPYC).", "r²SCAN single point with exchange couplings (12 atoms, 600 k-points, spin-polarised): 46 min on 16 vCPUs (AMD EPYC).", "UppASD, classical Heisenberg Monte Carlo temperature scan with the model's ground state and spin waves (3 spins and 335 couplings per cell, supercells of some thousands of spins): 23 s on 16 vCPUs (AMD EPYC).", "Together these used 12 vCPU-hours."]}}